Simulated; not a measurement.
{"formula": "Ca4LaO(BO3)3", "space_group": "Cm", "property": "point defect", "of": {"defect": "Li on Ca's site", "site": ["Ca", "4b", 0.1287, 0.3186, 0.3381]}, "method": {"name": "HSE06 supercell at one k-point, with the atoms held where r²SCAN left them after a search in PBEsol, and corrected for its size", "program": "VASP 6.6.1, with our DFT code for the band gap and the permittivities, and pydefect 0.10.1 for the correction", "known_error": "Only two deep acceptors' levels were checked, which were 0.06 and 0.13 eV deeper than measured; it binds localised holes less deeply than our study in r²SCAN, by up to 2 eV in the widest gaps."}, "notes": ["Only the nearest neighbours are listed, so longer bonds may be left out.", "The remaining notes are on the crystal's structure and ground state.", "The gap in r²SCAN is typically 20 to 30% too narrow, by our tests."], "caution": "Some of these results are doubtful; see the notes after them.", "structure": {"cell": {"a": 8.147, "b": 16.047, "c": 3.628, "beta": 101.4}, "sites": [["Ca", "4b", 0, 0.1144, 0], ["Ca", "4b", 0.1287, 0.3186, 0.3381], ["La", "2a", 0.3532, 0, 0.6652], ["B", "2a", 0.7412, 0, 0.3764], ["B", "4b", 0.3128, 0.1958, 0.7578], ["O", "2a", 0.1734, 0, 0.0818], ["O", "2a", 0.5683, 0, 0.279], ["O", "4b", 0.1601, 0.1687, 0.5588], ["O", "4b", 0.322, 0.2707, 0.9453], ["O", "4b", 0.326, 0.4252, 0.4247], ["O", "4b", 0.4554, 0.1485, 0.7631]], "relaxed_in": "r²SCAN", "starting_structure": "a measured one from the Crystallography Open Database"}, "values": {"host_band_gap_eV": 6.06, "stable_charges": [0, -1], "further_charges_may_be_stable": true, "transition_levels": [{"charges": "0/-1", "above_valence_band_eV": 0.63, "below_conduction_band_eV": 5.43}]}, "ground_state": {"method": "r²SCAN", "program": "our DFT code", "energy_above_hull_meV_per_atom": 1, "magnetic_order": "none"}, "notes_on_the_results": {"notes": ["Charges from +1 to −1 were calculated, in a supercell of 72 atoms whose images lie 9.8 Å apart. There, at one mean-value k-point, away from Γ, VASP relaxed ten defect structures with PBEsol, and then, with r²SCAN, the best at each charge that the defect held. A relaxation stops, often at its first step in the second functional, once it is predicted to gain under 4 meV more in the first or 8 meV in the second, and that gain is counted. One that runs out of steps may have up to 50 meV left. The size correction (after Kumagai and Oba) uses a static permittivity of 8.8 to 14.7 by axis. Of two sites it is on the one that is lowest at a charge of −1, by 0.28 eV in PBEsol. Its other charges were started only there, and on another site its levels may differ.", "VASP then ran HSE06 on two of the defect's structures and on the perfect cell, with the atoms held. Those are the states that were stable in r²SCAN or might become so, and the hybrid hasn't tested any other charge. The valence-band top is the perfect cell's highest level, moved by r²SCAN's step from its k-point to the true top, and the gap of 6.1 eV is HSE06's by our DFT code.", "As the Fermi level rises through the gap, the defect's charge goes from 0 to −1. (0/−1) lies 0.63 eV above the valence-band top and 5.43 eV below the conduction-band bottom. No positive state was found to be stable in the gap (but no starting structure put a second hole into the first one's distortion).", "Counting from the valence-band top, the study from r²SCAN's energies, in the same gap, has (0/−1) at 1.38 eV. That study's energy at a charge of 0 isn't plain r²SCAN's, whose self-interaction tends to spread a carrier. The trapped hole's energy is taken from its orbital, as calculated in the same structure without that carrier.", "At a charge of −1, it has 4 O at 1.99 to 2.13 Å, where Ca had 6 O at 2.33 to 2.56 Å and 1 B at 2.75 Å (of which 1 B is now 3.50 Å away and 3 O are now 3.23 to 3.41 Å away), and lies 0.8 Å off the site. At a charge of 0, with one unpaired electron and 63% of the atoms' spin on one O, it has 4 O at 1.98 to 2.11 Å, where Ca had 6 O at 2.33 to 2.56 Å and 1 B at 2.75 Å (of which 1 B is now 3.38 Å away and 3 O are now 3.07 to 3.36 Å away), and lies 0.8 Å off the site.", "With self-interaction taken out, the study in r²SCAN traps a hole 1.38 eV from the valence-band top, at a charge of 0. Methods can differ by half an eV or more on such a carrier, even on one structure.", "Much of the conduction-band bottom lies on La, whose 4f levels r²SCAN misplaces, so the defect's levels are less sure than usual.", "HSE06 often makes so wide a gap too narrow, by a few tenths of an eV or, in the widest, by over 2 eV, so levels may lie further from one edge or both than is given, and one just inside the true gap may be missed."]}, "run_times": {"this_property": ["Our DFT code, r²SCAN single point (18 atoms, 48 k-points): 15 s on 4 vCPUs (AMD EPYC).", "Our DFT code, HSE06 single point (18 atoms, 24 k-points): 41 s on 16 vCPUs (AMD EPYC).", "Our DFT code, r²SCAN single point with band energies (18 atoms, 81 k-points, bands at 4 k-points): 18 s on 4 vCPUs (AMD EPYC).", "Our DFT code, r²SCAN DFPT Γ-point phonons, permittivity and Born charges with their ground state (18 atoms, 48 k-points, further k-points of its own for the field's response): 48 s on 16 vCPUs (AMD EPYC).", "pydefect, finite-size charge corrections, 21 runs: 2 to 5 s each on 4 vCPUs, summing to 56 s.", "Its runs, timed or not, include those on the perfect crystal, and the semilocal search for the defect's structures."]}}